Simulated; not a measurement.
{"formula": "Tm3Cu4Ge4", "space_group": "Immm", "property": "orbital make-up of the electronic states", "method": {"name": "r²SCAN, with Löwdin's projections of the states", "program": "our DFT code", "known_error": "In our tests on 61 crystals, our DFT code and VASP agreed within 0.05 eV on a centre and 1 point on a share nine times in ten, but another choice of orbitals often changes a share by 10 to 60% of itself, and typically moves a centre by 0.1 eV, or by 0.3 for an early metal's d and 0.7 for a metal's p."}, "notes": ["Our DFT code projects the states on free atoms' orbitals, made orthogonal by Löwdin's method, and our own script averages over energy, so counts and shares are approximate.", "A shell's centre is the mean energy of the middle 80% of its filled states, over all its element's atoms, and its marks are the means around their 10% and 90% points. Its count includes its share of the bonds, so a formally empty shell has one too.", "Energies are from the Fermi level, and states are counted down to −12 eV, or −17 for Tm 5d, Ge 4s and Ge 4p. A shell may have gaps between its marks, so its centre is a mean and needn't be a level. Weight in a distant band can pull a mark far out, and the centre too.", "Densities of states are of both spins, and are converged to about 5%, except beside narrow peaks and in dips. Those at the Fermi level are averaged over about 0.1 eV, so beside a steep edge they take in its tail.", "The rest of the states lies in shells that aren't named, such as most elements' outer s, or in no orbital, as between the atoms. Most metals' empty p shells aren't projected on, so their neighbours' counts and shares take in part of that weight.", "The d shell of Tm is wide enough to take in part of the neighbours' states, so its weight in the filled states and at the Fermi level can be too high.", "The remaining notes are on the crystal's structure and ground state.", "Tm is calculated as trivalent, with its 4f electrons held in the core, so their moment and levels are left out. Its PAW file is pslibrary's, regenerated with an added f projector that was set by agreement with VASP."], "values": {"filled_shells": {"Tm 5d": {"electrons_per_atom": 2.3, "centre_eV": -2.95, "lower_mark_eV": -8.4, "upper_mark_eV": -0.6}, "Cu 3d": {"electrons_per_atom": 9.7, "centre_eV": -3.44, "lower_mark_eV": -4.4, "upper_mark_eV": -2.3}, "Ge 4s": {"electrons_per_atom": 1.4, "centre_eV": -9.15, "lower_mark_eV": -10.7, "upper_mark_eV": -4.4}, "Ge 4p": {"electrons_per_atom": 3.3, "centre_eV": -3.13, "lower_mark_eV": -5.9, "upper_mark_eV": -0.9}}, "states_at_the_fermi_level_per_eV_per_atom": 0.19, "mean_states_per_eV_per_atom_in_ranges_from_the_fermi_level": {"−1.5 to 0 eV": 0.45, "−0.3 to 0 eV": 0.24, "0 to 0.3 eV": 0.15, "0 to 1.5 eV": 0.22}, "shares_at_the_fermi_level_percent": {"Tm 5d": 44, "Ge 4p": 31, "Cu 3d": 16, "Ge 4s": 2, "the rest": 6}, "states_at_the_fermi_level_per_eV_per_atom_of_its_element": {"Tm 5d": 0.3, "Cu 3d": 0.08, "Ge 4s": 0.011, "Ge 4p": 0.16}}, "structure": {"cell": {"a": 4.124, "b": 6.573, "c": 13.692}, "sites": [["Tm", "2a", 0, 0, 0], ["Tm", "4j", 0.5, 0, 0.3701], ["Cu", "8l", 0, 0.3096, 0.3304], ["Ge", "4h", 0, 0.1921, 0.5], ["Ge", "4i", 0, 0, 0.2168]], "relaxed_in": "r²SCAN", "starting_structure": "a measured one from the Crystallography Open Database"}, "ground_state": {"method": "r²SCAN", "program": "our DFT code", "energy_above_hull_meV_per_atom": 0, "magnetic_order_without_4f_moments": "none"}, "notes_on_the_results": {"notes": ["Within 1.5 eV of the Fermi level the density of states, per eV and atom and averaged over about 0.1 eV, is highest (0.73) at −1.35 eV. Within 1.5 eV of the Fermi level it is lowest (0.15) at +0.20 eV."]}, "run_times": {"this_property": ["Our DFT code, r²SCAN single point with density of states (11 atoms, 9×9×9 k-mesh, 17×17×17 k-mesh for the density of states): 77 s on 16 vCPUs (AMD EPYC)."]}}